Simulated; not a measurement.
{"material": "amorphous Hf₆₀Lu₄₀ oxynitride with 50% N", "nominal_atomic_percent": {"Hf": 24.59, "Lu": 16.39, "N": 29.51, "O": 29.51}, "how_its_cells_were_made": "The learned potential PET-MAD-S 1.6 cooled 6 melts of about 100 atoms (starting temperature 4400 to 4500 K) at 98 to 300 K/ps, with its pressure corrected to DFT's, to 45% of their starting temperature, and then to 300 K in a few ps. VASP, in r²SCAN+rVV10 without spin, then relaxed each glass's atoms and volume at 0 K. Springs kept the hot anions from pairing. So fast a quench leaves more disorder than a real glass has, and the composition may really crystallise or unmix.", "cell": "Number 5 of 6. One cell's values scatter about the glass's.", "atoms_in_the_cell": {"Hf": 25, "Lu": 16, "N": 30, "O": 29}, "structure": {"method": "A learned potential's quench, last relaxed in r²SCAN+rVV10 by our DFT code.", "cubic_cell_side_angstrom": 11.17, "positions_angstrom": {"Hf": [[10.94, 5.84, 2.72], [4.71, 6.94, 5.31], [8.61, 2.23, 7.85], [10.3, 1.82, 1.33], [7.69, 10.27, 1.63], [6.99, 1.77, 10.83], [3.24, 0.43, 9.5], [0.63, 5.36, 10.82], [3.26, 6.15, 2.46], [10.33, 3.21, 4.79], [7.38, 6.8, 3.34], [8.47, 5.07, 10.02], [7.31, 4.41, 5.95], [5.82, 6.46, 8.72], [4.43, 0.03, 6.15], [3.82, 8.81, 7.82], [9.68, 10.78, 9.58], [5.0, 3.02, 8.42], [2.42, 3.89, 5.4], [4.5, 0.79, 1.3], [6.22, 8.03, 0.23], [0.22, 2.5, 9.62], [0.51, 8.32, 8.67], [0.88, 10.56, 0.86], [9.96, 9.34, 3.75]], "Lu": [[1.76, 3.35, 2.06], [10.85, 4.99, 7.54], [4.94, 3.59, 3.46], [2.83, 5.28, 8.18], [7.79, 3.76, 2.3], [1.41, 8.23, 5.16], [1.86, 0.66, 4.03], [4.18, 9.16, 2.7], [9.49, 8.11, 0.35], [7.81, 1.29, 4.46], [8.6, 7.25, 6.77], [3.04, 8.1, 10.91], [6.64, 10.09, 8.87], [0.47, 0.36, 6.8], [5.45, 4.79, 0.31], [6.85, 9.41, 5.19]], "N": [[7.45, 3.69, 0.02], [1.48, 5.88, 1.48], [9.62, 3.64, 8.96], [5.67, 10.31, 1.2], [8.2, 10.49, 3.61], [6.67, 6.31, 5.46], [4.64, 10.92, 8.1], [8.1, 9.52, 10.56], [6.81, 6.32, 10.61], [0.73, 1.03, 2.21], [5.16, 8.38, 9.56], [6.79, 3.17, 7.54], [3.61, 3.41, 7.0], [1.16, 4.24, 9.14], [7.77, 8.13, 1.79], [0.16, 3.38, 0.48], [9.36, 4.56, 5.95], [0.57, 4.29, 3.69], [6.91, 3.3, 4.33], [4.72, 4.82, 9.36], [4.93, 1.68, 10.29], [9.93, 6.01, 11.15], [4.49, 7.26, 1.21], [4.27, 6.85, 7.32], [4.52, 9.21, 5.85], [10.79, 0.68, 10.88], [3.77, 5.25, 4.38], [10.4, 7.0, 7.96], [0.32, 10.14, 4.82], [7.87, 0.83, 9.2]], "O": [[1.78, 6.88, 9.72], [2.58, 9.65, 9.46], [1.88, 8.5, 7.19], [11.09, 7.47, 3.81], [3.72, 0.06, 3.08], [10.67, 9.94, 7.99], [10.36, 1.21, 8.31], [6.29, 0.31, 5.49], [5.78, 8.12, 3.77], [8.94, 5.48, 2.91], [1.73, 1.31, 8.69], [3.74, 4.27, 1.66], [9.26, 1.64, 5.92], [8.61, 8.03, 4.7], [5.79, 2.24, 1.82], [10.37, 9.6, 1.8], [1.51, 5.37, 6.41], [7.45, 9.0, 7.25], [8.27, 1.02, 1.07], [2.97, 2.58, 3.78], [7.66, 5.86, 8.13], [2.71, 0.49, 0.32], [3.02, 7.74, 3.85], [6.25, 5.27, 2.43], [11.1, 9.18, 10.49], [2.32, 9.21, 1.38], [0.78, 2.33, 5.61], [2.5, 0.29, 6.03], [9.35, 2.47, 3.14]]}}, "density": {"method": "The volume that VASP's r²SCAN+rVV10 gave after the learned potential's quench.", "known_error": "It was 4% from the measured density (root mean square) in 45 oxide glasses and dense films.", "g_per_cm3": 9.7}, "thermal_conductivity": {"method": "Calculated by the harmonic theory of Allen and Feldman, in r²SCAN+rVV10 without spin, by our plane-wave PAW DFT code. That relaxed the cell's atoms again at its volume, to 0.003 eV/Å, and found its force constants by perturbation theory, at 500 eV and Γ. They were interpolated to 4×4×4 wavevectors, with the long-ranged forces of the Born charges. A mode's diffusivity sums its couplings to the others by the heat flux, and we gave that sum's delta function a Gaussian's standard deviation of 1 meV, which is four spacings of the lower half of the modes. The modes have Bose–Einstein statistics, and the structure is frozen at every temperature. Anharmonicity, the long free paths of sound waves, any electrons' heat and a film's interfaces are left out.", "known_error": "It usually reads low, and it failed its check on films. For about 55 bulk oxide glasses at room temperature, it gave a median 0.8 of the measured value, and 0.65 to 1.1 for eight in ten. About a quarter of those were measured as diffusivities, which we multiplied by our own heat capacities. For 19 oxide and nitride films the median was 0.8 too, but that range was 0.5 to 1.6, and it predicted the changes between one laboratory's films no better than assuming none. In–Zn and In–Ga–Zn oxides read 0.45 to 0.75, and no oxide of Hf or Zr could be checked. Other temperatures are nearly unchecked, and the cold values can be much lower still, as Si₃N₄'s was at 100 K.", "cautions": ["Some of these results are doubtful; see the notes after them."], "at_300_k_w_per_m_k": 0.759, "along_x_y_and_z_at_300_k_w_per_m_k": [0.785, 0.74, 0.752], "by_temperature_w_per_m_k": {"100 K": 0.424, "150 K": 0.547, "200 K": 0.64, "250 K": 0.709, "300 K": 0.759, "400 K": 0.821, "500 K": 0.856, "600 K": 0.878}, "notes_on_the_results": {"cautions": ["In this cell, some interpolated modes away from Γ are imaginary, and are left out."]}}, "dielectric_response": {"method": "Perturbation theory in r²SCAN+rVV10 by our DFT code, on a shifted 2×2×2 mesh, with the ions' part from the harmonic modes at Γ. One soft mode can dominate that part in a cell.", "known_error": "These weren't themselves checked against measurements. In 356 oxide cells both constants were a median 2% above those of a method in VASP, whose static constant erred by about 25% against measured oxides. That one was 1.6 to 1.8 times too high for five of nine films with much La or Zr, and only 0.4 to 0.6 of the four highest measured constants, those of Nb₂O₅, SrTa₂O₆, LaLuO₃ and a bismuth borate.", "electronic_dielectric_constant": 5.55, "static_dielectric_constant": 29.4, "mean_born_charges_e": {"Hf": 4.52, "Lu": 3.67, "N": -3.17, "O": -2.64}}, "notes_on_the_results": {"remarks": ["2 of the 6 melts showed Bragg peaks at first, and ended amorphous only when cooled again, faster."]}, "run_times": ["r²SCAN+rVV10 relaxation, perturbation theory with a field and Allen–Feldman sums in our DFT code (100 atoms): 1,146 s on 16 vCPUs (AMD EPYC)."]}